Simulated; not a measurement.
{"formula": "Fe3O2(PO4)2", "space_group": "P2_1/c", "property": "lattice thermal conductivity", "of": {"temperature_K": 600}, "method": {"name": "the phonons' Boltzmann equation with three-phonon, four-phonon and isotope scattering but none by spins, and wave-like tunnelling between branches, on forces from r²SCAN+U", "program": "The DFT code, phono3py 4.13 and FourPhonon 1.3, with our own scripts for the force constants", "known_error": "In our test of r²SCAN near 300 K on 7 crystals with such strongly damped phonons, it was typically a factor of 1.4 from the measured value, and mostly too low. None of those was a metal or a magnet, or held hydrogen."}, "notes": ["The crystal is taken as perfectly ordered, and any mixing of its elements on one kind of site, as in a solid solution, would usually lower the conductivity, and greatly if their masses differ widely.", "The conductivity is a mean over directions, for the perfect lattice as it is at 0 K, whether or not that survives to this temperature.", "The force constants were fitted to the forces in 70 randomly displaced supercells, with Born charges found by perturbation theory with PBEsol+U, on the crystal as relaxed in that, with a U of 3.5 eV on Fe.", "The strongest bonds set the cubic forces' share, which says little of a loosely held atom.", "The carriers' medians are weighted by the heat that each mode carries, and that of the free path needn't be the product of the other two. These medians follow whichever modes still carry the heat, so more scattering can raise them.", "Branches are counted from the lowest at each wavevector.", "The phonons' mesh has 245 wavevectors, and a listed mode's share of the heat is that of all its equivalent wavevectors together. The modes nearest Γ also stand for the longer waves that the mesh misses, so their shares, and those of the lowest frequencies, depend on the mesh. The four-phonon rates are sampled at random, so the lifetime and share of a mode that is scattered mostly that way can be far off.", "Tunnelling between branches is in the conductivity, and is left out of the shares of the heat and of the medians.", "An element's sites are numbered in the order in which the structure lists them.", "The heat capacity and the diffusivity too are the vibrations' alone.", "Wavevectors q are in the reciprocal axes of the conventional cell.", "The remaining notes are on the crystal's structure and ground state.", "In our tests on oxides, the gap in r²SCAN with a U missed measured ones by 0.5 eV on average, and was about as often too wide as too narrow.", "r²SCAN+U can choose the wrong magnetic order, or give one to a crystal that really has none."], "caution": "Some of these results are doubtful; see the notes after them.", "values": {"conductivity_W_per_m_K": 1.9, "conductivity_by_axis_W_per_m_K": {"a": 1.8, "b": 2.1, "c": 1.8}, "principal_conductivities_W_per_m_K": [1.7, 2.0, 2.1], "isotopically_pure_conductivity_W_per_m_K": 1.9, "conductivity_in_100_nm_grains_W_per_m_K": 1.8, "conductivity_by_axis_within_one_100_nm_grain_W_per_m_K": {"a": 1.6, "b": 1.9, "c": 1.6}, "frequency_below_which_heat_is_carried_in_100_nm_grains_cm-1": {"50%": 69, "90%": 339}, "percent_of_heat_by_the_lowest_three_branches_in_100_nm_grains": 65, "lattice_thermal_diffusivity_mm2_per_s": 0.6, "isochoric_heat_capacity_MJ_per_m3_K": 3.18, "heat_carriers": {"median_free_path_nm": 9.7, "median_speed_km_per_s": 3.1, "median_lifetime_ps": 2.4, "percent_of_heat_capacity_that_carries_half_the_heat": 0.49}, "frequency_below_which_heat_is_carried_cm-1": {"50%": 62, "90%": 278}, "percent_of_heat_by_frequency_cm-1": {"0 to 100": 71, "100 to 200": 14, "200 to 300": 5, "300 to 400": 3, "400 to 500": 1, "500 to 600": 1, "over 600": 5}, "percent_of_heat_by_branch": {"1": 28, "2": 28, "3": 14, "4": 2, "5": 1, "6": 1, "7 to 90": 26}, "modes_that_carry_the_most_heat": [{"branch": 2, "at": "q = (0, 1/7, 0)", "equivalent_wavevectors": 2, "frequency_cm-1": 28, "speed_km_per_s": 4.1, "lifetime_ps": 16, "percent_of_heat": 3.4}, {"branch": 3, "at": "q = (0, 0, 1/7)", "equivalent_wavevectors": 2, "frequency_cm-1": 51, "speed_km_per_s": 6.7, "lifetime_ps": 4.9, "percent_of_heat": 3.4}, {"branch": 2, "at": "q = (0, 0, 1/7)", "equivalent_wavevectors": 2, "frequency_cm-1": 31, "speed_km_per_s": 4.1, "lifetime_ps": 13, "percent_of_heat": 3.1}, {"branch": 2, "at": "q = (1/5, 0, 0)", "equivalent_wavevectors": 2, "frequency_cm-1": 42, "speed_km_per_s": 3.6, "lifetime_ps": 11, "percent_of_heat": 2.6}, {"branch": 1, "at": "q = (1/5, 0, 0)", "equivalent_wavevectors": 2, "frequency_cm-1": 31, "speed_km_per_s": 2.7, "lifetime_ps": 19, "percent_of_heat": 2.6}, {"branch": 3, "at": "q = (0, 1/7, 0)", "equivalent_wavevectors": 2, "frequency_cm-1": 40, "speed_km_per_s": 5.6, "lifetime_ps": 6.0, "percent_of_heat": 2.5}, {"branch": 1, "at": "q = (0, 1/7, 0)", "equivalent_wavevectors": 2, "frequency_cm-1": 25, "speed_km_per_s": 3.8, "lifetime_ps": 12, "percent_of_heat": 2.3}, {"branch": 2, "at": "q = (1/5, 0, −1/7)", "equivalent_wavevectors": 2, "frequency_cm-1": 38, "speed_km_per_s": 4.0, "lifetime_ps": 6.6, "percent_of_heat": 2.0}], "heat_capacity_weighted_anharmonic_linewidth_percent_of_frequency": 6.1, "cubic_forces_at_classical_thermal_displacements_percent_of_harmonic": 21, "four_phonon_percent_of_heat_carrying_phonons_scattering": 29, "tunnelling_percent_of_conductivity": 43}, "structure": {"cell": {"a": 7.351, "b": 7.249, "c": 7.329, "beta": 118.24}, "sites": [["Fe", "2a", 0, 0, 0], ["Fe", "4e", 0.2583, 0.2226, 0.774], ["P", "4e", 0.2541, 0.633, 0.9935], ["O", "4e", 0.0715, 0.7285, 0.4069], ["O", "4e", 0.2124, 0.5093, 0.8054], ["O", "4e", 0.2004, 0.1468, -0.0044], ["O", "4e", 0.252, 0.5168, 0.1646], ["O", "4e", 0.4527, 0.7406, 0.0668]], "relaxed_in": "r²SCAN+U (U = 2.5 eV on Fe)", "starting_structure": "a calculated one from the Materials Project"}, "ground_state": {"method": "r²SCAN+U", "program": "dft", "energy_above_hull_meV_per_atom": 59, "magnetic_order": "antiferromagnetic"}, "notes_on_the_results": {"notes": ["The direction of the lowest principal value lies 29° from a.", "The forces are those of the antiferromagnetic state that was calculated, at 0 K. Its spins or orbitals then have less symmetry than the crystal, so the fit averages the force constants over their domains, and misses the harmonic forces by 0.8%. Heat that the spins carry is left out, and so is their scattering of phonons. That scattering would lower the lattice's part, above all where the spins are disordered. In our test at 300 K, MnF₂, MnO and MnTe, and NiO and Fe₂O₃ with a U, came out at 0.7 to 1.4 times their measured conductivities, but Cr₂O₃ at 3.4 times.", "The conductivity would be 32% higher without four-phonon scattering, and unchanged in the relaxation-time approximation.", "Our own correction for the longest sound waves, which phono3py's mesh samples poorly, gives 9% of the conductivity.", "The grains' walls are taken to scatter every phonon. The conductivity in grains includes 0.82 W/(m K) of tunnelling, which was calculated again with the walls' scattering added to the modes' widths. The values by axis within one grain include tunnelling.", "Tunnelling isn't calculated again for the mean values without four-phonon scattering and with one isotope of each element, but is held at 0.82 W/(m K).", "By the fitted force constants, the lowest optical mode at Γ is 84 cm⁻¹, with 90% of its kinetic energy on O (39% on O4 and 18% on O1); and the lowest mode of the waves that double the cell, at q = (1/2, 0, 0), is 55 cm⁻¹, moving the atoms mostly along c, with 44% of its kinetic energy on Fe (27% on Fe2 and 17% on Fe1), 41% on O (12% on O2 and 11% on O4) and 15% on P. A mode can be low because its atoms are heavy, so these shares needn't show which atom is held most loosely.", "At 600 K its phonons are strongly damped. Heat then also shifts their frequencies, which is left out, and can change the value by a third or more.", "A separate calculation of its harmonic spectrum, by frozen waves, found no imaginary mode at its own wavevectors.", "The remaining notes are on the crystal's structure and ground state.", "Learned potentials relaxed some other structures of this formula and put them higher, and DFT didn't calculate them, so one may still be lower.", "In its magnetic order, a distortion shifts atoms by up to 0.02 Å, which is averaged out in the structure that is given."]}, "run_times": {"this_property": ["Drawing of randomly displaced supercells: 4 s on 4 vCPUs (AMD EPYC).", "r²SCAN+U single point, 74 runs (spin-polarised): from 40 s (90 atoms, 9 k-points) to 3.0 min (150 atoms, 12 k-points) on 16 vCPUs (AMD EPYC), summing to 1.7 h.", "PBEsol+U single point, 3 runs (30 atoms, spin-polarised): from 17 s (36 k-points) to 56 s (5×5×5 k-mesh) on 16 vCPUs (AMD EPYC), summing to 94 s.", "PBEsol+U search for the lowest filling of the orbitals (30 atoms, 8 k-points, spin-polarised, light settings): 28 s on 4 vCPUs (AMD EPYC).", "PBEsol+U relaxation (30 atoms, 60 k-points, spin-polarised, 8 steps): 63 s on 16 vCPUs (AMD EPYC).", "PBEsol+U single point with band energies, 3 runs (30 atoms, 5×5×5 k-mesh, spin-polarised): from 65 s (bands at 108 k-points) to 70 s (bands at 45 k-points) on 16 vCPUs (AMD EPYC), summing to 3.4 min.", "PBEsol+U DFPT permittivity and Born charges with their ground state (30 atoms, 72 k-points, further k-points of its own for the field's response, spin-polarised): 2.9 min on 16 vCPUs (AMD EPYC).", "phono3py and FourPhonon, phonon Boltzmann transport with three-phonon scattering and randomly sampled four-phonon processes, after a fit of force constants to given forces (30 atoms, 245 three-phonon q-points): 9.2 min on 16 vCPUs (AMD EPYC).", "Together these used 32 vCPU-hours."]}}